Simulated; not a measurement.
{"formula": "Sc3S4", "space_group": "C2/m", "property": "optical response and colour of a metal", "method": {"name": "r²SCAN", "program": "dft", "known_error": "In our tests on 21 metals, its reflectance near 633 nm missed the measured one by 4 percentage points in the median, but by 19 to 28 in copper, TiN and AuAl₂, and in an earlier test by 38 in VN."}, "notes": ["The spectrum is that of independent particles, without local fields or spin–orbit coupling. The free electrons' damping isn't calculated, but taken as 0.1 eV. The transitions between bands are smeared by 0.1 eV, and their lifetimes, which would smooth peaks and dips, are left out.", "A reflectance is a flat surface's at normal incidence, and the colour is that of its mirror reflection in daylight. They and ε are means over polarisations. The film is free-standing and has that mean ε, and the sunlight is AM1.5G. The sphere is far smaller than the wavelength, and a value for a range is a mean over photon energy. The dip is the lowest clear local minimum from 390 to 750 nm, and its place is only rough.", "The lowest plasmon is taken as the first energy at which ε₁ rises through zero with an ε₂ under 2, or under 5 if that zero is sharp. The strongest peak of energy loss can lie far higher. Over 8 eV ε₁ often grazes zero, so the plasmon can be many eV wide, and another zero could have counted. Its energy hasn't been tested against measurement."], "caution": "The crystal's structure or ground state is in some doubt; see the notes after the results.", "values": {"unscreened_plasma_energy_of_free_electrons_eV": 2.14, "least_unscreened_plasma_energy_over_polarisations_eV": 0.94, "polarisation_of_plasmon_and_onset": "in the direction in which the crystal conducts best", "lowest_plasmon_eV": 18.95, "interband_onset_eV": null, "reflectance_percent": {"450 nm": 23, "550 nm": 17, "633 nm": 14, "650 nm": 13}, "permittivity_at_633_nm": {"ε1": 4.4, "ε2": 1.1}, "dip_in_reflectance": {"wavelength_nm": 720, "reflectance_percent": 11}, "interband_ε2": {"0.5 eV": 21, "0.75 eV": 11, "1 eV": 5.6, "1.25 eV": 4.7, "1.5 eV": 2.8, "2 eV": 0.96, "3 eV": 2.6, "5 eV": 7.3}, "colour_CIELAB": {"L*": 48, "a*": -1, "b*": -12, "C*": 12}, "sunlight_absorbed_by_an_opaque_piece_percent": 75, "daylight_through_a_10_nm_film_percent": 85, "width_of_hyperbolic_range_eV": 0.17, "absorption_of_a_small_sphere_in_water_um2_per_um3": {"400 to 700 nm": 3.5, "700 to 1350 nm": 12}, "mean_interband_ε2_from_800_to_2500_nm": 8.5}, "structure": {"cell": {"a": 13.628, "b": 3.684, "c": 6.433, "beta": 117}, "sites": [["Sc", "2a", 0, 0, 0], ["Sc", "4i", 0.2656, 0, 0.2767], ["S", "4i", 0.1242, 0, 0.444], ["S", "4i", 0.3658, 0, 0.0141]], "relaxed_in": "r²SCAN", "starting_structure": "a calculated one from the Alexandria database"}, "ground_state": {"method": "r²SCAN", "program": "dft", "energy_above_hull_meV_per_atom": 45, "magnetic_order": "none"}, "notes_on_the_results": {"notes": ["The free electrons' plasma energy is 2.14 eV (2.9 along b, 2.2 at 4° from c and 0.9 nearly perpendicular to the bc plane). The plasmon is given for light polarised in the direction in which the crystal conducts best. That polarisation's ε₁ first rises through zero at 0.92 eV, but with an ε₂ of 8.2 that is too damped to count as a plasmon. The lowest zero that is sharp, or has little loss, is the plasmon at 18.95 eV.", "Up to 8 eV, the mean ε₂ of the transitions between bands has local peaks of 23 at 0.6 eV and 7.7 at 5.9 eV. For light polarised in the direction in which the crystal conducts best, the ε₂ of the transitions between bands is already over 1 at 0.3 eV, the lowest energy that is looked at, so no onset is given. But it falls under 1 higher up. Counting only energies below 5 eV, it stays there longest from 2.11 eV, and that stretch ends at 2.53 eV. A clear window, in which it stays under 1 just above the plasmon, is looked for only where the plasmon lies under 5 eV.", "At 633 nm, depending on the polarisation, the reflectance runs from 11 to 17%, a contrast of 6 points.", "Between 0.5 and 5 eV, a small sphere of it in water absorbs with its most prominent peak at 1.40 eV, where its cross-section for each volume is 16 μm² per μm³ and ε is 0.05 + 3.8i for the polarisation that absorbs most. By 5 eV that cross-section has risen further, to 35. The sphere's plasmon needs ε₁ near −3.5 and a small ε₂.", "From 0.3 eV, the lowest energy that is looked at, to 0.47 eV the crystal is hyperbolic: ε₁ is negative for one polarisation and positive for another, and in both larger in size than ε₂. The loss matters least at 0.33 eV, where ε is −55 + 23i along b and 37 + 13i nearly perpendicular to the bc plane. Its upper end is set by the positive ε₁, and just beyond it ε is 43 + 46i nearly perpendicular to the bc plane.", "The remaining notes are on the crystal's structure and ground state.", "The crystal lies 45 meV per atom above another structure of this formula, one built by analogy with a form of Sc₃Se₂S₂, in space group C2/m too but with its atoms arranged differently."]}, "run_times": {"this_property": ["r²SCAN single point with independent-particle optics (7 atoms, 432 k-points, 86 bands, k·p interpolation between the k-points): 67 s on 4 vCPUs (AMD EPYC)."]}}